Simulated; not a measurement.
{"formula": "BaSrMgTeO6", "space_group": "F-43m", "property": "refractive index and optical absorption", "method": {"name": "r²SCAN by independent particles, moved to HSE06's gap, without excitons, local fields, phonons or spin–orbit coupling", "program": "dft", "known_error": "In our tests on 54 crystals with direct gaps over 1.2 eV, it missed the refractive index measured below the gap by 3% on average, while Abbe numbers were about a quarter too high, and absorption near the edge was often only half the measured."}, "notes": ["If p, d or f levels of Te form a band edge, spin–orbit coupling mixes them, which can brighten a weak or forbidden transition, though not one that parity forbids.", "The remaining notes are on the crystal's structure and ground state.", "The gap in r²SCAN is typically 20 to 30% too narrow, by our tests."], "values": {"refractive_index_at_long_wavelengths": 1.87, "electronic_permittivity": 3.5, "refractive_index_at_589_nm": 1.9, "abbe_number": 49, "onset_of_direct_absorption_at_1_per_μm_eV": 4.84, "onset_above_band_gap_eV": 0.66, "onset_of_direct_absorption_at_10_per_μm_eV": 5.95, "direct_absorption_at_589_nm_per_μm": 0, "efficiency_of_an_ideal_solar_cell_0.5_μm_thick_by_direct_absorption_percent": 0.0}, "structure": {"cell": {"a": 8.035}, "sites": [["Ba", "4a", 0, 0, 0], ["Sr", "4b", 0.5, 0.5, 0.5], ["Mg", "4c", 0.25, 0.25, 0.25], ["Te", "4d", 0.75, 0.75, 0.75], ["O", "24g", 0.5102, 0.25, 0.25]], "relaxed_in": "r²SCAN", "starting_structure": "a calculated one from the Materials Project"}, "ground_state": {"method": "r²SCAN", "program": "dft", "energy_above_hull_meV_per_atom": 11, "magnetic_order": "none"}, "notes_on_the_results": {"notes": ["Every transition is moved up by 1.04 eV, which makes the least direct gap 4.18 eV, as in HSE06. That is also its band gap.", "The transition across r²SCAN's least direct gap, at Γ, is forbidden or nearly so: its Kane energy 2|p|²/m is under 0.01 eV. The first transition at that point whose mean Kane energy is 1 eV or more lies 0.65 eV higher.", "Direct absorption that is under 1 per μm, but can still matter in a thick piece, begins at the least direct gap of 4.18 eV.", "Up to 11 eV, the mean ε₂, smoothed, has peaks of 1.1 at 6.9 eV and 7.0 at 10.8 eV.", "The onsets share the error of HSE06's gap. In our tests on crystals other than halides to which it gave 4 to 6 eV, HSE06 missed 14 measured band gaps by 0.4 eV on average, nearly always too narrow, and 28 edges of absorption by as much, either way."]}, "run_times": {"this_property": ["HSE06 single point (10 atoms, 4×4×4 k-mesh): 11 s on 16 vCPUs (AMD EPYC).", "r²SCAN single point with independent-particle optics, 2 runs (10 atoms, 5×5×5 k-mesh): 9 s (1 k-point for the optics, 26 empty bands) and 42 s (40 empty bands) on 4 vCPUs (AMD EPYC).", "Together these used 6.3 vCPU-minutes."]}}